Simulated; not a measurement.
{"formula": "Mg6HfS8", "space_group": "Fm-3m", "property": "relaxed structure and formation energy", "method": {"name": "r²SCAN", "program": "dft", "known_error": "On compounds other than oxides and halides in our tests, it missed measured formation enthalpies by 0.06 eV per atom and volumes by 1.6% on average. Its competing phases and elements may have used any of our builds. Put on one zero, their energies agreed within 0.13 meV per atom in nine of ten, but about one magnetic run in fifty ended in another state."}, "notes": ["A learned potential took the relaxation's first steps, and DFT finished it. No distortion of lower symmetry was looked for, except any that an order of spins or orbitals brings, so the crystal may be unstable against one.", "The values with spin–orbit coupling rest on a further run, with no atom moved. All the others leave it out.", "The hull is built from a list of measured and predicted phases of these elements, in the same method. Most of those were relaxed by a learned potential and then loosely by DFT, which in a few left the potential's cell as it was.", "In our tests the cohesive energies of 22 transition metals missed by 0.4 eV per atom on average, and a compound carries its elements' errors in proportion.", "A label such as S1 counts that element's sites, in the structure's order.", "The formation energy is relative to hcp Mg, hcp Hf and orthorhombic S₈.", "Our list of phases has no other structure of this formula, so none was compared.", "The gap in r²SCAN is typically 20 to 30% too narrow, by our tests."], "values": {"formation_energy_eV_per_atom": -1.692, "energy_above_hull_meV_per_atom": 10, "cohesive_energy_eV_per_atom": 4.38, "band_gap_eV": 2.78, "gap_is_direct": false, "least_direct_gap_eV": 2.81, "density_g_per_cm3": 3.4, "volume_Å3_per_atom": 18.9, "magnetic_order": "none", "formation_energy_with_spin_orbit_eV_per_atom": -1.692, "band_gap_with_spin_orbit_eV": 2.71, "least_direct_gap_with_spin_orbit_eV": 2.71, "dimensions_of_bonding": 3, "is_polar": false, "nearest_neighbours_Å": {"Hf–S": 2.55, "Mg–S": 2.61}, "neighbours": {"Mg": "6 S at 2.61 Å [MgS₆ octahedron]", "Hf": "6 S at 2.55 Å [HfS₆ octahedron]", "S1": "6 Mg at 2.61 Å", "S2": "1 Hf at 2.55 Å and 4 Mg at 2.61 Å"}, "shortest_distances_of_other_pairs_Å": {"Mg–Mg": 3.69, "Mg–Hf": 3.69}, "lowest_mixture_of_other_formulas": [{"formula": "MgS", "space_group": "Fm-3m", "share_of_atoms": 0.8, "formation_energy_eV_per_atom": -1.677, "structure_is_from": "the Materials Project"}, {"formula": "HfS2", "space_group": "P-3m1", "share_of_atoms": 0.2, "formation_energy_eV_per_atom": -1.804, "structure_is_from": "the Materials Project"}], "energy_above_that_mixture_meV_per_atom": 10}, "structure": {"cell": {"a": 10.428}, "sites": [["Mg", "24d", 0, 0.25, 0.25], ["Hf", "4a", 0, 0, 0], ["S", "8c", 0.25, 0.25, 0.25], ["S", "24e", 0.2441, 0, 0]], "relaxed_in": "r²SCAN", "before_relaxation": {"source": "a calculated one, made by putting other elements into a structure from the Materials Project or the Crystallography Open Database and relaxing it with the learned potential PET-OMat", "space_group": "Fm-3m", "cell": {"a": 10.468}, "sites": [["Mg", "24d", 0, 0.25, 0.25], ["Hf", "4a", 0, 0, 0], ["S", "8c", 0.25, 0.25, 0.25], ["S", "24e", 0.2439, 0, 0]]}}, "notes_on_the_results": {"notes": ["Through its 6 S, Mg shares edges with 8 Mg and 2 Hf, and corners with 6 Mg (Mg–S–Mg 177 to 180°). Through its 6 S, Hf shares edges with 12 Mg.", "No moments survive from a start with parallel spins.", "The band gap is indirect, from Γ to a point near k = (0.56, 0, 0). The least direct gap lies at Γ. Here k is in the reciprocal axes of the conventional cell."]}, "run_times": {"relaxation_and_ground_state": ["The learned potential PET-MAD, first guess at the structure, which DFT may not use (15 atoms): 14 s on 4 vCPUs (AMD EPYC).", "r²SCAN single point, 3 runs (15 atoms): from 6 s (3×3×3 k-mesh) to 10 s (5×5×5 k-mesh) on 4 vCPUs (AMD EPYC), summing to 26 s.", "r²SCAN relaxation (15 atoms, 3×3×3 k-mesh, 4 steps): 8 s on 4 vCPUs (AMD EPYC).", "r²SCAN single point with band energies, 2 runs (15 atoms, 3×3×3 k-mesh): 8 s (bands at 8 k-points) and 11 s (bands at 21 k-points) on 4 vCPUs (AMD EPYC).", "r²SCAN+SOC single point with band energies (15 atoms, 3×3×3 k-mesh, bands at 9 k-points): 7 s on 16 vCPUs (AMD EPYC).", "Together these used 6.3 vCPU-minutes."]}}